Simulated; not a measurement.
{"formula": "SrTiO3", "space_group": "Pm-3m", "property": "relaxed structure and ground state", "method": {"name": "LDA", "program": "dft", "in_general": "The crystal is relaxed with density functional theory in a plane-wave PAW code, using LDA, the local density approximation, with spin. DFT starts from a learned potential's guess (PET-MAD or PET-OMat) where that lies near the starting structure, and from the starting structure too where the guess goes far. A few collinear magnetic orders are tried wherever a moment survives, and the relaxation keeps the starting symmetry unless such an order lowers it. All this is at 0 K, for perfectly ordered crystals, without zero-point energy, spin–orbit coupling, a Hubbard U or long-range dispersion forces.", "caveats": ["Its PAW files were made for PBE, and in tests two programs' LDA formation energies typically differed by 0.01 eV per atom, and by 0.02 in oxides."]}, "structure": {"cell": {"a": 3.854}, "sites": [["Sr", "1a", 0, 0, 0], ["Ti", "1b", 0.5, 0.5, 0.5], ["O", "3c", 0, 0.5, 0.5]], "relaxed_in": "LDA", "starting_structure": "a measured one from the Crystallography Open Database", "before_relaxation": {"space_group": "Pm-3m", "cell": {"a": 3.905}, "sites": [["Sr", "1a", 0, 0, 0], ["Ti", "1b", 0.5, 0.5, 0.5], ["O", "3c", 0, 0.5, 0.5]]}}, "values": {"volume_Å3_per_atom": 11.45, "density_g_per_cm3": 5.32, "formation_energy_eV_per_atom": -3.544, "band_gap_eV": 1.85, "least_direct_gap_eV": 2.17, "magnetic_order": "none"}, "measured": ["Measured at an unlisted temperature: a = 3.905 Å (Longo et al., Physical Chemistry Chemical Physics, 2010; COD 7212245). The relaxed volume is 3.9% smaller."], "notes_on_the_results": {"notes": ["Relaxed SrTiO₃: space group Pm-3m, 5 atoms in the primitive cell, 11.45 Å³ per atom, 5.32 g/cm³", "Neighbours: Sr has 12 O at 2.73 Å [SrO₁₂ cuboctahedron]. Ti has 6 O at 1.93 Å [TiO₆ octahedron]. O has 2 Ti at 1.93 Å (180° apart) and 4 Sr at 2.73 Å. The shortest Sr–Ti distance is 3.34 Å, Sr–Sr 3.85 Å and Ti–Ti 3.85 Å.", "Formation energy: −3.544 eV per atom, from fcc Sr (space group Fm-3m), ω-Ti (space group P6/mmm; LDA puts this form 24 meV per atom lower than hcp Ti) and O₂ molecules.", "Magnetism: no moments survive from a start with parallel spins.", "Band gap (LDA): 1.85 eV, indirect, from R to Γ. The least direct gap is 2.17 eV, at Γ."]}, "run_times": {"this_calculation": ["LDA single point, 2 runs (5 atoms): 1 s (686 k-points) and 5 s (256 k-points, spin-polarised) on 4 vCPUs (Intel Xeon).", "LDA relaxation (5 atoms, 256 k-points, 4 steps): 4 s on 4 vCPUs (Intel Xeon).", "LDA single point with band energies, 2 runs (5 atoms, 256 k-points): 2 s (bands at 44 k-points) and 2 s (bands at 4 k-points) on 4 vCPUs (Intel Xeon).", "Together these used 56 vCPU-seconds."]}}